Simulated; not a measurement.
{"series": "Knocking Al, kicked with one shared ligand, off α-Al₂O₃, along the normal", "what_changes": "the face and its ending, and with them the slab", "about": "These values are gathered from the members' own records, and the series may have further members that aren't given here. A pair of members is compared in the methods that have both. The methods disagree on it if two put it in opposite orders, each by more than any stated margin, and it's otherwise too close to tell if one is within that margin. Signs are counted likewise. A percentage is null where the mean size is within the margin. Agreement between methods doesn't show that they're right.", "quantities": [{"quantity": "the least kick that takes it off, in eV", "methods_and_checks": ["Molecular dynamics in r²SCAN in VASP, on few k-points, with each threshold found to within 3%. Where surfaces are compared, each has one site, chosen for its few bonds to the host, and beside a foreign atom if any is. It needn't be the easiest site. A group's atoms all get the same velocity, and the threshold for a recoil of just one of them could be quite different. A sample was searched again in other functionals. Three thresholds in r²SCAN were checked against electron-beam damage. A threshold's largest part is the energy to free an atom, which was checked by 24 elements' cohesive energies, without zero-point or spin–orbit terms. In r²SCAN those are a mean of 0.36 eV (6%) off, and the differences between elements 0.51 eV (25%), of which 94% have the right sign. The three thresholds meet the marks that were set beforehand, and those differences miss theirs, of 20%. Neither check has a surface of this sort, so it's unchecked."], "members": [{"member": "fluorinated α-Al₂O₃(0001), with 15.3 bridging F per nm²: AlF from atom 98, with 6 bonds to Al, F and O", "note": "AlF₃ leaves. Its own record lists doubts.", "r²SCAN": 7.06}, {"member": "fluorinated α-Al₂O₃(0001), with 5.1 terminal F and 5.1 bridging F per nm²: AlF from atom 112, with 7 bonds to Al and O", "note": "AlF₂ leaves. It probably has to squeeze past another atom.", "r²SCAN": 32.6}, {"member": "fluorinated α-Al₂O₃(1-102), with 8.2 terminal F and 8.2 bridging F per nm²: AlF from atom 120, with 7 bonds to Al and O", "note": "AlF₃ leaves.", "r²SCAN": 20.6}]}, {"quantity": "the frozen removal energy, in eV", "methods_and_checks": ["In VASP, on few k-points. The energy to take the kicked atoms far away with every atom frozen, theirs and the slab's, as single points on the r²SCAN structure. The slab and the free atoms are each neutral, and each the lowest that a few starting spins led to. The other methods start from r²SCAN's electronic states, and only rVV10 has long-range dispersion. Nothing relaxes, so it's more than a desorption energy. It can't be measured."], "members": [{"member": "fluorinated α-Al₂O₃(0001), with 15.3 bridging F per nm²: AlF from atom 98, with 6 bonds to Al, F and O", "note": "Its own record lists doubts.", "r²SCAN": 13.89, "r²SCAN+rVV10": 14.15, "PBEsol": 13.05, "RPBE": 11.33, "HSE06": 13.98}, {"member": "fluorinated α-Al₂O₃(0001), with 5.1 terminal F and 5.1 bridging F per nm²: AlF from atom 112, with 7 bonds to Al and O", "r²SCAN": 14.45, "r²SCAN+rVV10": 14.73, "PBEsol": 13.74, "RPBE": 11.84, "HSE06": 14.34}, {"member": "fluorinated α-Al₂O₃(1-102), with 8.2 terminal F and 8.2 bridging F per nm²: AlF from atom 120, with 7 bonds to Al and O", "r²SCAN": 14.9, "r²SCAN+rVV10": 15.21, "PBEsol": 14.0, "RPBE": 12.11, "HSE06": 14.97}], "agreement": {"margin": 0.1, "all methods": {"on_each_member's_sign": {"agree": 3, "disagree": 0}, "on_each_pair's_order": {"agree": 3, "disagree": 0}}, "r²SCAN+rVV10 against r²SCAN": {"on_each_member's_sign": {"agree": 3, "disagree": 0}, "on_each_pair's_order": {"agree": 3, "disagree": 0}, "mean_difference": 0.283, "mean_absolute_difference_as_percent_of_the_mean_size": 2.0, "mean_absolute_difference_in_changes_between_members_as_percent_of_their_mean_size": 5.0}, "PBEsol against r²SCAN": {"on_each_member's_sign": {"agree": 3, "disagree": 0}, "on_each_pair's_order": {"agree": 3, "disagree": 0}, "mean_difference": -0.817, "mean_absolute_difference_as_percent_of_the_mean_size": 5.7, "mean_absolute_difference_in_changes_between_members_as_percent_of_their_mean_size": 18.8}, "RPBE against r²SCAN": {"on_each_member's_sign": {"agree": 3, "disagree": 0}, "on_each_pair's_order": {"agree": 3, "disagree": 0}, "mean_difference": -2.65, "mean_absolute_difference_as_percent_of_the_mean_size": 18.4, "mean_absolute_difference_in_changes_between_members_as_percent_of_their_mean_size": 22.8}, "HSE06 against r²SCAN": {"on_each_member's_sign": {"agree": 3, "disagree": 0}, "on_each_pair's_order": {"agree": 3, "disagree": 0}, "mean_difference": 0.0167, "mean_absolute_difference_as_percent_of_the_mean_size": 0.6, "mean_absolute_difference_in_changes_between_members_as_percent_of_their_mean_size": 19.8}}}]}